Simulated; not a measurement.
{"what": "The passage of one Ag atom through monolayer 1H-WSe₂ with no defect, at 2% biaxial tension.", "series": ["Metals through monolayer 1H-WSe₂ with no defect, at 2% biaxial tension (the metal changes)", "Ag through monolayer 1H-WSe₂ with no defect, under biaxial tension (the strain changes)"], "method": "Plane-wave PAW DFT in our DFT code, with a smooth cutoff about 450 eV, Gaussian smearing of 0.01 eV, a dipole correction and a search for lower electronic states at each minimum and top. Structures, and every value that names no other method, are from r²SCAN+rVV10 on Γ alone, at its own lattice constant. The values of HSE06+rVV10, rev-vdW-DF2, RPBE are single points at those structures, and not their own minima or saddles. HSE06's rVV10 has our DFT code's own fitted damping. RPBE has no dispersion. Each value under energies includes the change that r²SCAN+rVV10 gave on a Γ-centred 3×3 k-mesh. The periodic cell is neutral, with one guest, and the sheet free-standing, with no substrate, metal film or field. Energies are static, with no zero-point or thermal terms, and with collinear spin and no spin–orbit coupling.", "search": "The learned potential PET-MAD-S 1.6 proposed the structures: it dropped the atom on up to ten spots of each face (or of one, where they're alike) and put it at 16 random places in the sheet, all within 2.5 Å of the cell's middle, and relaxed 9 ways through, of which 2 had their minima relaxed in DFT. The minima and tops given here were then relaxed in r²SCAN+rVV10, with every atom free and the cell fixed, the tops by a climbing elastic band. The atom was also dropped on any of the usual sites that those lacked in r²SCAN+rVV10 itself. The path is the lowest over all those hops, which may be joined through copies by symmetry. Hops that looked far lower than the highest weren't climbed. No path was tried on which the atom stays behind in place of one of the sheet's, so a lower route may exist. The landings and the path were chosen on the coarser k-mesh. In choosing the deepest minimum, one more within 0.15 eV of the lowest was also compared on the finer one.", "lab_check": "The barriers are unchecked, as we found no measured one for a metal's passage through a known opening. Against related measurements, mostly on supported sheets or bulk crystals, r²SCAN+rVV10 missed two of our marks. Taking a top under the free atom's energy plus 0.3 eV as passable, it gave 4 of 5 reported outcomes (3 of them inferred with DFT's help), but not the only one that was blocked, Au at bilayer silica. For K on graphene it gave a binding 46% (0.46 eV) stronger, and a height just over 7% lower, than those on graphite, against marks of 25% and 7%. It met our marks on 6 bond lengths in graphene's holes (1.2% off on average; 4 are EXAFS fits of N-doped carbon powders) and on adatoms' sites and magnetism (5 of 6 right, but not Co's site).", "known_errors": "The search can miss a lower path or minimum. A second one, with other random starts and twice the effort, moved 5 of 58 random cases' barriers by over 0.1 eV: one down by 0.4 eV (53%), and four up by 8 to 14%. Another learned potential led DFT to a barrier over 0.1 eV lower in 2 of 27 (by 4 to 5%), and to such a deeper minimum in 1 of 28 (by 7% of its binding). Cells about twice as large moved 10 barriers by 0.05 eV on average (1.5% of their mean, but 45% of the smallest), and their binding energies by up to 7%, though the cases that depend most on the k-mesh weren't among them. In 4 cases VASP, on the same structures, differed by up to 0.02 eV in the barrier (at most 8%) and up to 0.13 eV in the binding energy (29% of that one).", "definitions": "A minimum counts if the guest has pulled none of the sheet's atoms from its place, or else only where no other was found. A landing is the lowest such one that an atom dropped from that side relaxed into, which can lie within the sheet, or at which the proposed paths stopped at over 2.2 Å from the middle on that side, if the way from there has the same top. A barrier is the path's top over that landing, so it leaves out the energy to get away again afterwards. The binding energy is the free atom's and the empty sheet's, less that of the deepest minimum that counts, which needn't lie on the path. A height is over the sheet's middle plane, as that lies about the atom. The solid metal is fcc Ag.", "empty_sheet": {"cell": "W27Se54", "unstrained_lattice_constant_A": 3.299, "faces_are_alike": true, "widest_straight_channel_radius_to_the_nuclei_A": 1.94, "cell_moment_muB": {"r²SCAN+rVV10": 0.0, "HSE06+rVV10": 0.0, "rev-vdW-DF2": 0.0, "RPBE": 0.0}, "highest_filled_and_lowest_empty_level_from_the_upper_vacuum_eV": {"r²SCAN+rVV10": [-5.44, -3.98], "HSE06+rVV10": [-5.65, -3.86]}}, "free_atom_moment_muB": {"r²SCAN+rVV10": 1.0, "HSE06+rVV10": 1.0, "rev-vdW-DF2": 1.0, "RPBE": 1.0}, "energies": {"barrier_from_above_eV": {"r²SCAN+rVV10": 3.25, "HSE06+rVV10": 3.12, "rev-vdW-DF2": 3.51, "RPBE": 3.98}, "binding_energy_eV": {"r²SCAN+rVV10": 0.72, "HSE06+rVV10": 0.62, "rev-vdW-DF2": 0.59, "RPBE": 0.07}, "top_over_the_free_atom_eV": {"r²SCAN+rVV10": 2.52, "HSE06+rVV10": 2.5, "rev-vdW-DF2": 2.91, "RPBE": 3.9}, "deepest_minimum_over_the_solid_metal_eV": {"r²SCAN+rVV10": 2.44}, "top_over_the_solid_metal_eV": {"r²SCAN+rVV10": 5.69}}, "agreement": {"barrier_from_above": "The 4 functionals span 0.86 eV (26% of r²SCAN+rVV10's value), and agree on the sign.", "binding_energy": "The 4 functionals span 0.65 eV (90% of r²SCAN+rVV10's value), and agree on the sign.", "top_over_the_free_atom": "The 4 functionals span 1.40 eV (56% of r²SCAN+rVV10's value), and agree on the sign."}, "rates": {"about": "log₁₀ of the passages a second of an atom at the upper landing, by Arrhenius's law with an assumed, and not calculated, attempt frequency of 10¹³ per second. It leaves out getting away on the far side, and the atom's leaving by easier ways.", "at_100_C": {"r²SCAN+rVV10": -30.9, "HSE06+rVV10": -29.1, "rev-vdW-DF2": -34.4, "RPBE": -40.8, "spread_in_decades": 11.6}, "at_400_C": {"r²SCAN+rVV10": -11.3, "HSE06+rVV10": -10.4, "rev-vdW-DF2": -13.3, "RPBE": -16.8, "spread_in_decades": 6.4}}, "landing_from_above": {"height_A": 3.76, "nearest_neighbours_A": {"Se": [2.87, 2.87, 2.87]}, "guest_hirshfeld_moment_muB": 0.53, "guest_bader_charge_e": 0.13, "largest_move_of_a_sheet_atom_A": 0.01, "cell_moment_muB": {"r²SCAN+rVV10": 1.0, "HSE06+rVV10": 1.0, "rev-vdW-DF2": 1.0, "RPBE": 1.0}, "highest_filled_and_lowest_empty_level_from_the_upper_vacuum_eV": {"r²SCAN+rVV10": [-4.3, -3.96], "HSE06+rVV10": [-4.32, -3.8]}}, "top_of_the_path": {"height_A": 1.38, "nearest_neighbours_A": {"Se": [2.37, 2.58, 2.58], "W": [2.62]}, "guest_hirshfeld_moment_muB": 0.01, "guest_bader_charge_e": 0.2, "sheet_bonds_opened": ["Se–W from 2.54 to 4.90 Å", "Se–W from 2.54 to 3.47 Å"], "sheet_bonds_made": ["Se–W from 4.22 to 2.68 Å", "Se–W from 4.22 to 2.74 Å"], "largest_move_of_a_sheet_atom_A": 1.54, "cell_moment_muB": {"r²SCAN+rVV10": 1.0, "HSE06+rVV10": 1.0, "rev-vdW-DF2": 1.0, "RPBE": 1.0}, "highest_filled_and_lowest_empty_level_from_the_upper_vacuum_eV": {"r²SCAN+rVV10": [-4.76, -4.43], "HSE06+rVV10": [-5.04, -4.35]}, "energy_of_bending_the_sheet_alone_eV": 5.17}, "path": {"about": "From above to below, in r²SCAN+rVV10, without the finer mesh. Energies count from the landing from above, and the images' include the smearing's entropy.", "steps": [{"minimum_eV": 0.0, "height_A": 3.76, "nearest_neighbours_A": {"Se": [2.87, 2.87, 2.87]}}, {"hop": "climbed", "top_eV": 3.2, "images_height_A": [3.76, 3.58, 2.92, 1.38, 0.19, -0.97, -2.48, -3.35, -3.76], "images_eV": [0.0, 0.1, 2.96, 3.2, 3.08, 3.14, 2.96, 0.26, 0.0], "images_cell_moment_muB": [1.0, 1.0, 1.0, 1.0, 1.0, 1.0, 1.0, 1.0, 1.0], "its_dips_relaxed": [{"minimum_eV": 3.01, "height_A": 0.61, "nearest_neighbours_A": {"Se": [2.46, 2.47, 2.64], "W": [2.61, 2.68, 2.84]}}]}, {"minimum_eV": 0.0, "height_A": -3.76, "nearest_neighbours_A": {"Se": [2.87, 2.87, 2.87]}}]}, "structures": {"about": "Cartesian positions in Å, from r²SCAN+rVV10, of the guest and of 24 of the sheet's atoms about its way.", "cell": [[15.143, 8.743, 0.0], [-15.143, 8.743, 0.0], [0.0, 0.0, 17.0]], "empty": ["W 3.37 1.94 0.00", "W 0.00 1.94 0.00", "Se 1.68 0.97 1.64", "Se 1.68 0.97 -1.64", "Se 0.00 3.89 1.64", "Se 0.00 3.89 -1.64", "W -3.36 -3.89 0.00", "Se -1.68 -4.86 1.64", "Se -1.68 -4.86 -1.64", "W 0.00 -3.89 0.00", "W -1.68 -0.97 0.00", "Se 0.00 -1.94 1.64", "Se 0.00 -1.94 -1.64", "W 1.68 -0.97 0.00", "Se 3.37 -1.94 1.64", "Se 3.37 -1.94 -1.64", "W -5.05 -0.97 0.00", "Se -3.37 -1.94 1.64", "Se -3.37 -1.94 -1.64", "Se -5.05 0.97 1.64", "Se -5.05 0.97 -1.64", "W -3.37 1.94 0.00", "Se -1.68 0.97 1.64", "Se -1.68 0.97 -1.64"], "landing_from_above": ["Ag 0.00 0.00 3.77", "W 3.37 1.95 -0.01", "W 0.00 1.94 0.01", "Se 1.68 0.97 1.66", "Se 1.68 0.97 -1.64", "Se 0.00 3.89 1.65", "Se 0.00 3.88 -1.64", "W -3.36 -3.89 0.00", "Se -1.68 -4.86 1.64", "Se -1.68 -4.86 -1.65", "W 0.00 -3.90 -0.01", "W -1.68 -0.97 0.01", "Se 0.00 -1.94 1.66", "Se 0.00 -1.94 -1.64", "W 1.68 -0.97 0.01", "Se 3.37 -1.94 1.65", "Se 3.36 -1.94 -1.64", "W -5.05 -0.97 0.00", "Se -3.37 -1.94 1.65", "Se -3.36 -1.94 -1.64", "Se -5.05 0.98 1.64", "Se -5.05 0.97 -1.65", "W -3.37 1.95 -0.01", "Se -1.68 0.97 1.66", "Se -1.68 0.97 -1.64"], "top_of_the_path": ["Ag -1.24 -1.23 1.58", "W 3.36 1.91 0.03", "W 0.07 2.11 0.03", "Se 1.70 1.01 1.73", "Se 1.66 0.86 -1.51", "Se 0.01 4.03 1.65", "Se 0.03 3.96 -1.68", "W -3.47 -4.03 0.03", "Se -1.71 -4.89 1.73", "Se -1.59 -4.78 -1.51", "W 0.16 -4.01 0.26", "W -3.02 -0.20 -0.04", "Se 0.73 -2.36 2.26", "Se -0.12 -1.87 -0.99", "W 1.87 -1.05 0.26", "Se 3.64 -2.03 1.75", "Se 3.37 -1.98 -1.55", "W -5.38 -1.22 -0.08", "Se -3.67 -2.08 1.68", "Se -3.51 -2.07 -1.65", "Se -4.93 0.90 1.49", "Se -4.92 0.90 -1.67", "W -3.32 2.35 -0.08", "Se -1.72 1.31 1.68", "Se -1.64 1.16 -1.65"]}, "run_times": ["relaxation with r²SCAN+rVV10 in our DFT code (3 atoms): 8 s on 8 vCPUs (AMD EPYC).", "starting structures, relaxed by the learned potential PET-MAD-S 1.6 (81 atoms): 60 s on 4 vCPUs (AMD EPYC).", "r²SCAN+rVV10 relaxations in our DFT code, with searches for lower electronic states, 10 runs (81 to 82 atoms): 211 to 567 s each on 16 vCPUs (AMD EPYC, Intel Xeon).", "a search for resting places and paths, by the learned potential PET-MAD-S 1.6 (82 atoms): 505 s on 8 vCPUs (Intel Xeon).", "r²SCAN+rVV10 climbing elastic band in our DFT code, with a search for lower electronic states at its top, 2 runs (82 atoms): 2,612 to 6,475 s each on 16 vCPUs (AMD EPYC, Intel Xeon).", "single points in our DFT code, with searches for lower electronic states, by r²SCAN+rVV10, rev-vdW-DF2, RPBE, 5 runs (1 to 82 atoms): 30 to 2,396 s each on 16 vCPUs (AMD EPYC, Intel Xeon, Intel Xeon Platinum 8259CL).", "HSE06+rVV10 single point in our DFT code, started from r²SCAN+rVV10's, with searches for lower electronic states, 3 runs (1 to 82 atoms): 14 to 82 s each on one H100.", "single points in our DFT code, with searches for lower electronic states, by r²SCAN+rVV10 (81 atoms): 1,681 s on 16 vCPUs (Intel Xeon).", "HSE06+rVV10 single point in our DFT code, started from r²SCAN+rVV10's, with searches for lower electronic states (81 atoms): 38 s on one H200.", "r²SCAN+rVV10 relaxation of the solid metal in our DFT code (1 atoms): 7 s on 8 vCPUs (AMD EPYC)."]}